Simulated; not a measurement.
{"formula": "YCu4Zn8", "space_group": "I4/mmm", "property": "relaxed structure and formation energy", "method": {"name": "r²SCAN", "program": "dft", "known_error": "On alloys and other crystals with few anions or none in our tests, it missed measured formation enthalpies by 0.05 eV per atom and volumes by 1.5% on average. Its competing phases and elements may have used any of our builds. Put on one zero, their energies agreed within 0.13 meV per atom in nine of ten, but about one magnetic run in fifty ended in another state."}, "notes": ["A learned potential took the relaxation's first steps, and DFT finished it. No distortion of lower symmetry was looked for, except any that an order of spins or orbitals brings, so the crystal may be unstable against one.", "The hull is built from a list of measured and predicted phases of these elements, in the same method. Most of those were relaxed by a learned potential and then loosely by DFT, which in a few left the potential's cell as it was.", "In our tests the cohesive energies of 22 transition metals missed by 0.4 eV per atom on average, and a compound carries its elements' errors in proportion.", "The states at the Fermi level are averaged over about 0.1 eV.", "A label such as Zn1 counts that element's sites, in the structure's order.", "The formation energy is relative to hcp Y (ferromagnetic in r²SCAN, unlike the real metal; the moments lower that metal by about 40 meV per Y atom), fcc Cu and hcp Zn.", "Our list of phases has no other structure of this formula, so none was compared."], "structure": {"cell": {"a": 8.689, "c": 4.895}, "sites": [["Y", "2a", 0, 0, 0], ["Cu", "8f", 0.25, 0.25, 0.25], ["Zn", "8i", 0.3493, 0, 0], ["Zn", "8j", 0.2798, 0.5, 0]], "relaxed_in": "r²SCAN", "before_relaxation": {"source": "a calculated one from the Alexandria database", "space_group": "I4/mmm", "cell": {"a": 8.811, "c": 4.972}, "sites": [["Y", "2a", 0, 0, 0], ["Cu", "8f", 0.25, 0.25, 0.25], ["Zn", "8i", 0.3479, 0, 0], ["Zn", "8j", 0.281, 0.5, 0]]}}, "values": {"formation_energy_eV_per_atom": -0.227, "energy_above_hull_meV_per_atom": 14, "cohesive_energy_eV_per_atom": 2.65, "band_gap_eV": 0.0, "states_at_fermi_level_per_eV_per_atom": 0.41, "unenhanced_sommerfeld_coefficient_mJ_per_K2_per_mol_of_atoms": 0.97, "density_g_per_cm3": 7.78, "volume_Å3_per_atom": 14.21, "magnetic_order": "none", "dimensions_of_bonding": 3, "is_polar": false, "nearest_neighbours_Å": {"Cu–Cu": 2.45, "Cu–Zn": 2.51, "Zn–Zn": 2.62, "Y–Zn": 3.03}, "neighbours": {"Y": "12 Zn (4 at 3.03 and 8 at 3.11 Å) and 8 Cu at 3.31 Å", "Cu": "2 Cu at 2.45 Å, 8 Zn (4 at 2.51 and 4 at 2.64 Å) and 2 Y at 3.31 Å [icosahedron]", "Zn1": "9 Zn at 2.62 to 3.07 Å, 4 Cu at 2.64 Å and 1 Y at 3.03 Å", "Zn2": "4 Cu at 2.51 Å, 6 Zn (2 at 2.69, 2 at 2.71 and 2 at 2.76 Å) and 2 Y at 3.11 Å [distorted icosahedron]"}, "lowest_mixture_of_other_formulas": [{"formula": "Y2Cu3Zn14", "space_group": "R-3m", "share_of_atoms": 0.664, "formation_energy_eV_per_atom": -0.3, "structure_is_from": "our own calculations"}, {"formula": "Cu3Zn", "space_group": "Pm-3m", "share_of_atoms": 0.252, "formation_energy_eV_per_atom": -0.076, "structure_is_by_analogy": true}, {"formula": "YCu2Zn9", "space_group": "I4_1/amd", "share_of_atoms": 0.084, "formation_energy_eV_per_atom": -0.27, "structure_is_from": "Alexandria"}], "energy_above_that_mixture_meV_per_atom": 14}, "notes_on_the_results": {"notes": ["The relaxed crystal is itself among the listed phases, one from Alexandria.", "No lower state came from starting with parallel spins."]}, "run_times": {"relaxation_and_ground_state": ["The learned potential PET-MAD, first guess at the structure, which DFT may not use (13 atoms): 10 s on 4 vCPUs (AMD EPYC).", "r²SCAN single point, 5 runs (13 atoms): from 9 s (45 k-points, spin-polarised) to 20 s (500 k-points) on 4 vCPUs (AMD EPYC), summing to 71 s.", "r²SCAN relaxation (13 atoms, 256 k-points, 5 steps): 10 s on 16 vCPUs (AMD EPYC).", "r²SCAN single point with band energies (13 atoms, 256 k-points, bands at 140 k-points): 13 s on 16 vCPUs (AMD EPYC).", "Together these used 12 vCPU-minutes."]}}